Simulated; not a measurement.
{"formula": "Rb4K3Au3O2", "space_group": "Immm", "property": "phonon spectrum", "method": {"name": "harmonic phonons by finite displacements in r²SCAN", "program": "The DFT code for the forces and phonopy 4.13 for the interpolation, with our own scripts for the force constants and sums", "known_error": "In our tests of r²SCAN on insulators without moments, the highest optical frequency at Γ, without any longitudinal shift, was typically 1.3% from the measured one (91 crystals) and the entropy at 298 K 1.2% (62), with nine in ten within about 6 and 4%, but one soft polar mode was 30% too low."}, "notes": ["The force constants are from frozen waves at 5 distinct wavevectors, on a superlattice that is at least 10 Å across.", "The LO–TO splitting is from Born charges and ε∞ found by perturbation theory with r²SCAN.", "The sums over the modes are given whether or not the crystal survives to each temperature, and leave out anharmonicity and thermal expansion.", "An instability between the calculated wavevectors could be missed, as could a weak one to a uniform strain.", "The Debye temperature is that of a Debye spectrum with the same mean frequency, and can lie far from the usual one, which rests on the sound waves.", "The dispersion's lines are in the reciprocal axes of the conventional cell, and run from Γ up to the wave that doubles the primitive cell. A point with * is interpolated, which is least sure for the lowest branches, and can make a real mode imaginary. At ζ = 0 the longitudinal modes have their shift for that direction.", "Wavevectors q are in the reciprocal axes of the conventional cell.", "The values leave out spin–orbit coupling.", "The remaining notes are on the crystal's structure and ground state.", "In an intermetallic compound, boride, carbide or silicide of a transition metal, the gap in r²SCAN can be too wide as well as too narrow."], "caution": "Some of these results are doubtful; see the notes after them.", "structure": {"cell": {"a": 5.227, "b": 5.497, "c": 27.703}, "sites": [["Rb", "4i", 0, 0, 0.1916], ["Rb", "4j", 0.5, 0, 0.4075], ["K", "2a", 0, 0, 0], ["K", "4j", 0.5, 0, 0.0944], ["Au", "2c", 0.5, 0.5, 0], ["Au", "4i", 0, 0, 0.3194], ["O", "4i", 0, 0, 0.095]], "relaxed_in": "r²SCAN", "starting_structure": "a calculated one from the Alexandria database"}, "values": {"has_imaginary_modes": null, "highest_frequency_cm-1": 303, "optical_frequencies_at_gamma_cm-1": [18, 20, 24, 33, 38, 38, 38, 39, 41, 43, 45, 47, 53, 53, 55, 57, 58, 59, 59, 74, 97, 100, 104, 106, 106, 107, 147, 211, 212, 239, 245, 246, 294], "frequencies_at_zone_boundary_cm-1": {"q = (0, 0, 1)": [7, 9, 15, 18, 25, 26, 30, 33, 39, 40, 40, 41, 42, 46, 47, 51, 53, 55, 58, 58, 58, 59, 78, 97, 100, 103, 105, 108, 108, 151, 211, 212, 245, 246, 286, 296], "q = (1/2, 1/2, 0)": [18, 20, 23, 27, 27, 30, 30, 31, 36, 36, 37, 40, 41, 42, 43, 54, 57, 64, 75, 80, 81, 83, 91, 97, 100, 101, 105, 132, 180, 184, 243, 270, 284, 287, 289, 292], "q = (1/2, 0, 1/2)": [23, 24, 27, 27, 32, 32, 33, 34, 36, 37, 38, 40, 42, 52, 55, 56, 59, 64, 69, 70, 75, 80, 82, 85, 92, 93, 116, 131, 175, 184, 214, 215, 237, 262, 292, 302], "q = (0, 1/2, 1/2)": [25, 26, 26, 28, 29, 32, 34, 34, 35, 39, 39, 39, 44, 51, 53, 58, 59, 60, 65, 65, 82, 82, 89, 94, 102, 105, 108, 113, 119, 155, 237, 248, 248, 263, 289, 303]}, "dispersion_cm-1": {"(ζ, 0, 0)": {"ζ = 0": [0, 0, 0, 18, 20, 24, 33, 38, 38, 39, 41, 41, 43, 45, 47, 53, 53, 56, 58, 59, 59, 60, 74, 97, 100, 104, 106, 106, 127, 147, 211, 213, 239, 246, 286, 294], "ζ = 1/2*": [23, 24, 27, 27, 32, 32, 33, 34, 36, 37, 38, 40, 41, 52, 54, 56, 59, 64, 69, 70, 76, 78, 82, 88, 89, 93, 116, 131, 175, 184, 214, 215, 237, 262, 292, 302], "ζ = 1": [7, 9, 15, 18, 25, 26, 30, 33, 39, 40, 40, 41, 42, 46, 47, 51, 53, 55, 58, 58, 58, 59, 78, 97, 100, 103, 105, 108, 108, 151, 211, 212, 245, 246, 286, 296]}, "(0, ζ, 0)": {"ζ = 0": [0, 0, 0, 18, 20, 25, 33, 38, 38, 39, 41, 43, 43, 47, 47, 53, 53, 55, 57, 58, 59, 59, 74, 97, 104, 106, 106, 107, 117, 147, 213, 239, 245, 246, 269, 294], "ζ = 1/2*": [25, 26, 26, 28, 29, 32, 34, 34, 35, 37, 39, 41, 43, 52, 52, 58, 59, 60, 65, 65, 81, 83, 89, 94, 102, 105, 108, 113, 119, 155, 237, 248, 248, 263, 289, 303], "ζ = 1": [7, 9, 15, 18, 25, 26, 30, 33, 39, 40, 40, 41, 42, 46, 47, 51, 53, 55, 58, 58, 58, 59, 78, 97, 100, 103, 105, 108, 108, 151, 211, 212, 245, 246, 286, 296]}, "(0, 0, ζ)": {"ζ = 0": [0, 0, 0, 18, 20, 24, 33, 38, 38, 38, 39, 41, 43, 45, 47, 53, 54, 55, 57, 59, 59, 62, 74, 97, 100, 104, 106, 107, 108, 152, 211, 213, 245, 246, 288, 294], "ζ = 1/2*": [5, 6, 15, 17, 19, 24, 33, 35, 38, 39, 41, 41, 43, 45, 47, 53, 53, 55, 57, 58, 59, 59, 76, 97, 100, 104, 106, 108, 108, 152, 211, 212, 245, 246, 287, 295], "ζ = 1": [7, 9, 15, 18, 25, 26, 30, 33, 39, 40, 40, 41, 42, 46, 47, 51, 53, 55, 58, 58, 58, 59, 78, 97, 100, 103, 105, 108, 108, 151, 211, 212, 245, 246, 286, 296]}}, "density_of_states": {"bin_width_cm-1": 20, "percent_of_modes": [2, 29, 19, 9, 10, 7, 3, 2, 2, 1, 1, 3, 3, 5, 5, 0]}, "mean_frequency_cm-1": 96, "mean_frequency_by_element_cm-1": {"Rb": 66, "K": 100, "Au": 33, "O": 246}, "debye_temperature_of_the_mean_frequency_K": 185, "widest_gap_cm-1": 27, "branch_groups": [{"branches": 30, "range_cm-1": [0, 184], "kinetic_energy_percent": {"Rb": 39, "Au": 30, "K": 28}}, {"branches": 6, "range_cm-1": [211, 303], "kinetic_energy_percent": {"O": 89}}], "zero_point_energy_meV_per_atom": 17.9, "vibrational_free_energy_meV_per_atom": {"50 K": 15, "100 K": 3, "200 K": -34, "298 K": -83, "600 K": -277, "1000 K": -594}, "vibrational_entropy_J_per_K_mol_atoms": {"50 K": 15.0, "100 K": 27.6, "200 K": 43.0, "298 K": 52.5, "600 K": 69.6, "1000 K": 82.3}, "isochoric_heat_capacity_J_per_K_mol_atoms": {"50 K": 15.8, "100 K": 20.5, "200 K": 23.4, "298 K": 24.2, "600 K": 24.8, "1000 K": 24.9}, "isochoric_specific_heat_at_298_K_J_per_g_K": 0.269, "mean_on_site_force_constant_N_per_m": {"Rb": 29, "K": 30, "Au": 15, "O": 60}, "rms_displacement_along_one_axis_at_298_K_Å": null, "rms_displacement_along_one_axis_at_0_K_Å": null, "rms_displacement_by_axis_at_298_K_Å": null}, "ground_state": {"method": "r²SCAN", "program": "dft", "energy_above_hull_meV_per_atom": 27, "magnetic_order": "none"}, "notes_on_the_results": {"notes": ["The mode of 7 cm⁻¹ at the zone-boundary point q = (0, 0, 1) is within the calculation's noise of zero, and so might be imaginary.", "The optical frequencies at Γ are without the shift of the longitudinal modes, which takes none above the highest.", "The zone's boundary is listed only where a wave doubles the cell. The softest mode there has 57% of its kinetic energy on Au, 30% on Rb and 10% on K, and moves the atoms mostly along a.", "A mode at Γ or on the zone's boundary is too soft, beside the calculation's noise, to be sure of its frequency or that it's real, so the displacements are unsettled and may be far off, and the sums at 50 to 200 K are less sure than the rest."]}, "run_times": {"this_property": ["r²SCAN single point (12 atoms, 200 k-points): 42 s on 4 vCPUs (Intel Xeon).", "r²SCAN single point, 57 runs: from 15 s (12 atoms, 200 k-points) to 4.3 min (24 atoms, 100 k-points) on 16 vCPUs, summing to 72 min.", "r²SCAN DFPT permittivity and Born charges with their ground state (12 atoms, 100 k-points, further k-points of its own for the field's response): 75 s on 16 vCPUs (Intel Xeon).", "phonopy, phonon spectrum and thermal properties from given force constants (12 atoms): 4 s on 4 vCPUs (AMD EPYC).", "phonopy, phonon density of states from given force constants (12 atoms): 3 s on 4 vCPUs (AMD EPYC).", "phonopy, phonon dispersion from given force constants (12 atoms): 1 s on 4 vCPUs (AMD EPYC).", "Together these used 20 vCPU-hours."]}}